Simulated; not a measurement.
{"material": "amorphous SiO₂/largely crystalline HfO₂ with an oxide layer of 75% Zr and 25% Ta", "family": "dipole layers between amorphous silica and largely crystalline hafnia", "design": {"dopant": "Zr", "codopant": "Ta", "share": 25}, "added_cations_1e14_per_cm2": {"Ta": 1.81, "Zr": 5.44}, "method": "Learned potentials made this structure. NEP89 quenched the two films, and PET-MAD relaxed them, and then, with every mass set to 25 u, melted the middle of the stack at 5000 K, held it at 3200 K for 4.5 ps, cooled it to 1400 K in 9 ps and then to 100 K, and relaxed it. r²SCAN at 500 eV (PAW, Γ point, dipole correction) then relaxed it for up to 12 steps, towards 0.12 eV/Å. Atoms tagged 0 stayed where the potentials put them, and those tagged 2 moved as one body. The undoped stacks' and crystalline oxides' values were calculated beforehand in the DFT code, with the same PAW files. A threshold shift is the vacuum step of a blank, which is the same stack with a layer of HfO₂, less this stack's.", "check_against_measurements": "This method missed its check: for six elements, differences between mean shifts were 0.32 V off, where 0.25 was allowed and predicting no change gives 0.44. That supports a large change's direction, and not its size. The other quantities are unchecked. No measured shift was compared for Zr.", "limits": "There is no silicon channel, gate metal or fixed charge, and the layer was put at the interface by hand. The potentials have no explicit long-range electrostatics. PET-MAD's energies favour large dipoles more than r²SCAN's do, so it probably exaggerates differences between layers. The slab's free faces can set its gap. The melt's height is fixed by an assumed volume for each oxide, which the added thickness mostly repeats.", "note": "This is one small glass. Its step scatters from glass to glass by 0.6 to 1.2 V, depending on the layer, so only the mean of many is a prediction. A state's shares are as the DFT code divides it among the atoms, and another division would give other shares.", "zero_of_the_shifts": "The blank only adds HfO₂ to HfO₂, which should shift nothing, yet its vacuum step lies 0.26 ± 0.05 V from that of the stack with no layer, for an unknown cause. So the zero of these shifts is unsure by about that much, and those from the blank were mostly more negative than the measured ones. This layer's mean shift is negative from the blank and positive from the stack with no layer, so the calculation doesn't show which way it moves a threshold.", "threshold_shift_of_all_cells_V": {"mean": -0.126, "standard_error": 0.059, "cells": 127, "mean_from_the_stack_with_no_layer": 0.139}, "r2SCAN": {"vacuum_step_hafnia_less_silica_eV": -1.285, "slab_gap_eV": 4.064, "highest_filled_state_shares": {"O": 0.95, "Si": 0.0, "Hf": 0.05, "Zr": 0.0, "Ta": 0.0}, "lowest_empty_state_shares": {"O": 0.35, "Si": 0.0, "Hf": 0.14, "Zr": 0.17, "Ta": 0.34}, "threshold_shift_V": 0.537, "largest_force_left_eV_per_angstrom": 0.069, "dopants": {"Ta": {"effective_coordination_number": 5.01, "oxygen_bond_angstrom": 1.936, "share_of_its_oxygens_on_Si": 0.0, "share_of_its_oxygens_on_Hf": 0.82}, "Zr": {"effective_coordination_number": 5.37, "oxygen_bond_angstrom": 2.094, "share_of_its_oxygens_on_Si": 0.17, "share_of_its_oxygens_on_Hf": 0.61}}, "Si_O_Si_bridges": 45, "oxygens_on_one_Si": 6, "O_O_bonds": 0}, "structure_from_the_learned_potentials": {"cell_angstrom": [10.5, 10.5, 29.0], "elements": "O Si Si O Si Si O O O O O O O O Si Si O Si O O Si O Si O O O O O O O O O Si Si Si Si O Si O O O O O O O O O Si Si Si O O Si O Si Si Si O O Si O Si O O O O O O O O Si O O O O Hf O Hf Hf O O Hf O O Hf O O O O O O O O O Hf O O O O Hf Hf O Hf Hf Hf O O Hf O Hf O O Hf Hf Hf O Hf O Hf Hf O Hf O O O O O O O O O O O O Hf O O Hf O O Hf Hf O O O O O Zr O Ta O O O O O O O Zr Zr Zr O O Ta O Zr O Zr O O", "tags": "0011110101001001111010101000011110000011100111111000010001011110000010012121122121112112222211121212122112222122222112121111111221211112222112121111111111111111111111111", "positions_angstrom": [[3.792, 8.636, 7.49], [7.759, 6.128, 5.757], [9.658, 1.315, 9.358], [5.367, 9.246, 12.098], [10.414, 8.819, 8.752], [2.178, 9.325, 10.772], [2.529, 9.743, 5.561], [4.354, 5.109, 9.703], [0.84, 8.974, 7.364], [9.59, 7.404, 8.782], [9.82, 1.981, 7.892], [0.315, 0.647, 5.872], [0.958, 8.68, 9.968], [5.934, 2.507, 5.466], [5.158, 8.145, 8.231], [5.68, 0.337, 11.783], [7.248, 0.516, 15.584], [3.188, 1.083, 8.915], [1.922, 2.324, 12.286], [5.305, 6.587, 7.849], [0.816, 1.144, 11.939], [7.894, 6.068, 7.368], [5.13, 4.961, 11.134], [7.062, 10.428, 5.42], [6.354, 3.061, 9.3], [6.581, 5.103, 5.308], [7.075, 1.338, 7.618], [5.059, 8.904, 5.183], [7.426, 7.683, 5.348], [5.27, 8.28, 9.796], [3.109, 8.115, 11.3], [8.57, 2.296, 10.174], [7.638, 3.674, 10.063], [0.003, 4.905, 5.896], [1.467, 10.311, 6.645], [2.9, 5.617, 5.69], [6.392, 8.9, 7.488], [5.436, 4.038, 5.774], [4.346, 1.244, 12.034], [5.126, 6.486, 11.77], [6.666, 7.118, 14.368], [0.161, 3.307, 5.742], [8.515, 2.015, 5.57], [6.713, 4.465, 11.209], [1.957, 0.952, 14.988], [1.621, 10.217, 11.998], [3.087, 2.338, 9.954], [0.77, 1.56, 15.913], [6.077, 1.534, 8.872], [7.073, 1.446, 6.0], [10.377, 5.223, 7.494], [4.625, 1.343, 8.198], [3.629, 8.592, 5.854], [8.634, 4.849, 9.504], [6.535, 8.962, 5.849], [9.963, 1.967, 6.272], [4.356, 5.309, 8.113], [1.668, 5.375, 15.084], [9.2, 5.596, 5.174], [3.375, 2.481, 11.565], [3.132, 10.24, 9.819], [4.719, 7.989, 11.278], [9.488, 10.179, 9.029], [1.372, 5.433, 5.222], [4.016, 4.548, 5.103], [2.956, 5.472, 7.315], [5.168, 4.098, 7.389], [2.117, 0.875, 7.719], [10.006, 1.063, 12.854], [3.246, 7.139, 5.282], [9.157, 5.873, 8.347], [6.19, 0.605, 10.241], [4.293, 7.504, 23.897], [4.585, 9.808, 14.997], [0.796, 10.318, 23.852], [4.891, 7.684, 14.953], [4.127, 7.75, 16.785], [0.795, 3.698, 22.362], [4.296, 8.95, 22.375], [6.703, 2.924, 15.749], [6.048, 5.113, 21.881], [2.353, 4.535, 19.299], [8.146, 5.889, 19.371], [7.448, 6.828, 16.85], [4.295, 3.698, 22.365], [4.919, 5.452, 15.476], [9.392, 2.006, 19.111], [6.047, 10.363, 21.891], [0.794, 5.064, 23.838], [7.793, 10.318, 23.852], [7.797, 5.065, 23.838], [2.546, 5.112, 21.882], [7.675, 3.631, 20.302], [0.828, 9.993, 20.034], [2.642, 0.406, 19.784], [7.793, 2.26, 23.893], [0.753, 3.812, 20.304], [7.793, 7.505, 23.896], [8.792, 3.844, 17.332], [6.044, 6.36, 23.468], [7.695, 7.685, 18.585], [4.293, 2.258, 23.896], [0.795, 8.952, 22.378], [4.641, 2.564, 18.397], [3.024, 10.274, 16.229], [2.546, 2.583, 22.08], [9.545, 7.837, 22.086], [7.795, 8.951, 22.376], [9.544, 10.364, 21.896], [6.268, 4.992, 19.777], [6.044, 7.837, 22.085], [2.544, 10.364, 21.893], [9.544, 6.359, 23.468], [9.543, 1.116, 23.477], [2.545, 6.36, 23.468], [4.289, 9.142, 20.264], [9.455, 4.095, 19.381], [0.795, 2.26, 23.892], [9.5, 0.09, 19.686], [6.044, 1.113, 23.474], [8.864, 10.422, 17.752], [10.356, 9.121, 16.963], [1.095, 3.151, 16.075], [4.362, 4.006, 20.065], [0.538, 5.021, 18.171], [8.65, 5.233, 15.046], [0.975, 0.449, 17.167], [9.544, 2.585, 22.082], [4.299, 10.316, 23.849], [7.813, 9.412, 20.199], [4.296, 5.064, 23.838], [3.077, 9.659, 18.215], [6.029, 4.209, 17.942], [4.298, 1.367, 16.742], [6.019, 10.384, 19.704], [9.546, 5.112, 21.88], [6.043, 2.584, 22.081], [7.794, 3.699, 22.363], [2.546, 7.838, 22.085], [5.712, 6.867, 19.312], [6.845, 4.972, 16.11], [2.545, 1.115, 23.475], [6.537, 1.44, 18.449], [0.795, 7.504, 23.896], [10.402, 6.984, 16.054], [0.067, 7.28, 13.427], [5.997, 9.037, 18.261], [10.328, 4.862, 16.279], [3.2, 7.353, 13.973], [1.42, 7.226, 14.637], [9.676, 1.467, 15.568], [6.647, 0.831, 13.027], [1.63, 8.778, 15.779], [2.546, 2.244, 19.013], [8.325, 8.905, 13.129], [3.368, 4.08, 17.521], [9.182, 9.172, 15.411], [8.552, 0.13, 13.955], [5.524, 1.38, 14.916], [8.652, 7.415, 14.488], [2.992, 6.527, 19.119], [4.538, 1.214, 19.966], [4.182, 7.897, 18.67], [0.439, 1.372, 10.35], [8.105, 1.759, 17.08], [9.654, 8.222, 18.561], [3.302, 4.159, 15.544], [4.202, 2.844, 14.474], [4.145, 3.89, 11.884]]}, "structure_after_r2SCAN": {"cell_angstrom": [10.5, 10.5, 29.0], "elements": "O Si Si O Si Si O O O O O O O O Si Si O Si O O Si O Si O O O O O O O O O Si Si Si Si O Si O O O O O O O O O Si Si Si O O Si O Si Si Si O O Si O Si O O O O O O O O Si O O O O Hf O Hf Hf O O Hf O O Hf O O O O O O O O O Hf O O O O Hf Hf O Hf Hf Hf O O Hf O Hf O O Hf Hf Hf O Hf O Hf Hf O Hf O O O O O O O O O O O O Hf O O Hf O O Hf Hf O O O O O Zr O Ta O O O O O O O Zr Zr Zr O O Ta O Zr O Zr O O", "tags": "0011110101001001111010101000011110000011100111111000010001011110000010012121122121112112222211121212122112222122222112121111111221211112222112121111111111111111111111111", "positions_angstrom": [[3.792, 8.636, 7.49], [7.759, 6.128, 5.757], [9.676, 1.316, 9.355], [5.419, 9.276, 12.109], [10.424, 8.818, 8.758], [2.188, 9.353, 10.773], [2.529, 9.743, 5.561], [4.369, 5.127, 9.702], [0.84, 8.974, 7.364], [9.602, 7.402, 8.784], [9.82, 1.981, 7.892], [0.315, 0.647, 5.872], [0.975, 8.694, 9.97], [5.934, 2.507, 5.466], [5.158, 8.145, 8.231], [5.75, 0.368, 11.779], [7.517, 0.711, 15.546], [3.191, 1.096, 8.909], [1.997, 2.38, 12.239], [5.305, 6.587, 7.849], [0.894, 1.221, 11.879], [7.894, 6.068, 7.368], [5.164, 4.998, 11.12], [7.062, 10.428, 5.42], [6.361, 3.051, 9.317], [6.581, 5.103, 5.308], [7.075, 1.338, 7.618], [5.059, 8.904, 5.183], [7.426, 7.683, 5.348], [5.26, 8.306, 9.794], [3.127, 8.155, 11.311], [8.592, 2.294, 10.176], [7.654, 3.668, 10.064], [0.003, 4.905, 5.896], [1.467, 10.311, 6.645], [2.9, 5.617, 5.69], [6.392, 8.9, 7.488], [5.436, 4.038, 5.774], [4.423, 1.294, 11.989], [5.159, 6.519, 11.752], [6.976, 7.297, 14.276], [0.161, 3.307, 5.742], [8.515, 2.015, 5.57], [6.741, 4.487, 11.2], [2.227, 1.126, 14.891], [1.64, 10.265, 11.991], [3.12, 2.373, 9.923], [1.06, 1.76, 15.824], [6.08, 1.528, 8.87], [7.073, 1.446, 6.0], [10.377, 5.223, 7.494], [4.625, 1.343, 8.198], [3.629, 8.592, 5.854], [8.641, 4.837, 9.49], [6.535, 8.962, 5.849], [9.963, 1.967, 6.272], [4.356, 5.309, 8.113], [1.972, 5.577, 14.989], [9.2, 5.596, 5.174], [3.446, 2.52, 11.524], [3.141, 10.263, 9.822], [4.737, 8.026, 11.286], [9.503, 10.18, 9.04], [1.372, 5.433, 5.222], [4.016, 4.548, 5.103], [2.956, 5.472, 7.315], [5.168, 4.098, 7.389], [2.117, 0.875, 7.719], [10.09, 1.251, 12.79], [3.246, 7.139, 5.282], [9.157, 5.873, 8.347], [6.237, 0.587, 10.221], [4.613, 7.817, 23.813], [4.876, 10.012, 14.948], [1.115, 10.631, 23.768], [5.216, 7.903, 14.871], [4.485, 7.92, 16.716], [1.115, 4.012, 22.278], [4.615, 9.263, 22.291], [7.028, 3.13, 15.672], [6.367, 5.426, 21.797], [2.657, 4.764, 19.194], [8.454, 6.138, 19.266], [7.781, 7.044, 16.751], [4.614, 4.011, 22.28], [5.262, 5.656, 15.382], [9.7, 2.244, 19.034], [6.366, 10.676, 21.807], [1.114, 5.377, 23.753], [8.112, 10.631, 23.768], [8.117, 5.378, 23.753], [2.865, 5.425, 21.797], [7.992, 3.902, 20.218], [1.147, 10.222, 19.973], [2.958, 0.638, 19.695], [8.112, 2.573, 23.809], [1.058, 4.105, 20.216], [8.112, 7.818, 23.812], [9.087, 4.081, 17.249], [6.363, 6.673, 23.383], [7.997, 7.923, 18.476], [4.612, 2.571, 23.811], [1.115, 9.265, 22.294], [4.958, 2.801, 18.317], [3.298, 10.485, 16.151], [2.865, 2.896, 21.996], [9.865, 8.15, 22.002], [8.114, 9.264, 22.292], [9.863, 10.677, 21.812], [6.574, 5.249, 19.688], [6.363, 8.15, 22.0], [2.864, 10.678, 21.809], [9.864, 6.672, 23.383], [9.863, 1.43, 23.392], [2.864, 6.673, 23.383], [4.604, 9.413, 20.174], [9.76, 4.34, 19.283], [1.114, 2.573, 23.808], [9.827, 0.335, 19.599], [6.364, 1.426, 23.39], [9.188, 10.644, 17.669], [10.649, 9.325, 16.864], [1.397, 3.344, 15.98], [4.679, 4.259, 19.973], [0.868, 5.234, 18.046], [8.969, 5.42, 14.948], [1.284, 0.663, 17.092], [9.863, 2.898, 21.998], [4.618, 10.629, 23.765], [8.139, 9.679, 20.11], [4.615, 5.377, 23.754], [3.36, 9.853, 18.127], [6.337, 4.451, 17.858], [4.592, 1.558, 16.692], [6.342, 10.636, 19.613], [9.865, 5.425, 21.796], [6.362, 2.898, 21.997], [8.113, 4.012, 22.279], [2.865, 8.151, 22.001], [6.032, 7.128, 19.251], [7.176, 5.167, 16.024], [2.864, 1.428, 23.391], [6.858, 1.686, 18.364], [1.114, 7.817, 23.812], [10.704, 7.178, 15.941], [0.394, 7.486, 13.324], [6.31, 9.288, 18.171], [10.652, 5.048, 16.177], [3.524, 7.546, 13.915], [1.727, 7.428, 14.55], [9.965, 1.669, 15.499], [6.756, 0.885, 12.978], [1.942, 8.965, 15.717], [2.845, 2.481, 18.936], [8.583, 9.058, 13.035], [3.686, 4.294, 17.422], [9.446, 9.355, 15.328], [8.738, 0.264, 13.896], [5.792, 1.565, 14.898], [8.963, 7.58, 14.395], [3.305, 6.764, 19.029], [4.847, 1.453, 19.864], [4.49, 8.137, 18.588], [0.494, 1.397, 10.294], [8.421, 1.985, 16.997], [9.965, 8.431, 18.454], [3.635, 4.415, 15.453], [4.506, 3.041, 14.436], [4.18, 3.934, 11.87]]}, "run_times": ["melt and quench of 2 cells with the learned potential PET-MAD, 64 runs (169 atoms): 3,575 to 5,745 s each on 4 vCPUs (AMD EPYC).", "r²SCAN relaxation, 128 runs (169 atoms): 101 to 1,097 s each on 16 vCPUs (AMD EPYC, Intel Xeon).", "HSE06 single point, 4 runs (169 atoms): 649 to 826 s each on 16 vCPUs (AMD EPYC, Intel Xeon)."]}